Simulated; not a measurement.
{"formula": "CaTcO4Br", "space_group": "C2/m", "property": "electric field gradients and quadrupole couplings", "method": {"name": "r²SCAN", "program": "dft", "known_error": "In our tests on 74 crystals, 83 quadrupole couplings of various elements lay typically 10% from the measured ones, and within 25% four times in five, though small ones can be far off."}, "notes": ["The gradients are for atoms at rest. Vzz is the tensor's principal value of largest size. A coupling is the size of eQVzz/h, for the isotope's tabulated quadrupole moment Q (Stone, IAEA, INDC(NDS)-0833, 2021). A site's number counts its element's sites in the structure's order.", "The remaining notes are on the crystal's structure and ground state.", "The gap in r²SCAN is typically 20 to 30% too narrow, by our tests."], "caution": "Some of these results are doubtful; see the notes after them.", "values": {"sites": {"Ca": {"Vzz_1e21_V_per_m2": -0.49, "asymmetry": 0.67, "isotope": "43Ca", "quadrupole_coupling_size_MHz": 0.481, "highest_NQR_line_MHz": 0.098}, "Tc": {"Vzz_1e21_V_per_m2": -0.57, "asymmetry": 0.81, "isotope": "99Tc", "quadrupole_coupling_size_MHz": 1.77, "highest_NQR_line_MHz": 0.279}, "O1": {"Vzz_1e21_V_per_m2": 3.7, "asymmetry": 0.03, "isotope": "17O", "quadrupole_coupling_size_MHz": 2.29, "highest_NQR_line_MHz": 0.688}, "O2": {"Vzz_1e21_V_per_m2": 3.68, "asymmetry": 0.02, "isotope": "17O", "quadrupole_coupling_size_MHz": 2.28, "highest_NQR_line_MHz": 0.683}, "O3": {"Vzz_1e21_V_per_m2": 3.78, "asymmetry": 0.12, "isotope": "17O", "quadrupole_coupling_size_MHz": 2.34, "highest_NQR_line_MHz": 0.699}, "Br": {"Vzz_1e21_V_per_m2": -4.69, "asymmetry": 0.47, "Vzz_axis": "along b", "isotope": "79Br", "quadrupole_coupling_size_MHz": 35.0, "highest_NQR_line_MHz": 18.1}}}, "structure": {"cell": {"a": 10.317, "b": 7.305, "c": 9.74, "beta": 117.48}, "sites": [["Ca", "4i", 0.1895, 0, 0.2033], ["Tc", "4i", 0.3759, 0, 0.6734], ["O", "4i", 0.2708, 0, 0.4765], ["O", "4i", 0.443, 0, 0.2827], ["O", "8j", 0.1627, 0.3099, 0.2502], ["Br", "4i", 0.117, 0, 0.8857]], "relaxed_in": "r²SCAN", "starting_structure": "a calculated one from the Alexandria database"}, "ground_state": {"method": "r²SCAN", "program": "dft", "energy_above_hull_meV_per_atom": 3, "magnetic_order": "none"}, "notes_on_the_results": {"notes": ["By Löwdin's projections, Br's p orbital along the axis of Vzz holds 1.89 electrons, and the two across it 1.84 each on average. These counts move charge from anions to cations, so they compare only between sites with like neighbours, and to about 0.03 electron. In our tests an imbalance of under 0.2 electron followed the gradient poorly.", "Where the asymmetry is near 1, Vzz's sign and axis say little.", "The remaining notes are on the crystal's structure and ground state.", "The crystal's relaxation moved far from the starting structure."]}, "run_times": {"this_property": ["r²SCAN single point with electric field gradients (14 atoms, 147 k-points): 5 s on 16 vCPUs (AMD EPYC).", "r²SCAN single point (14 atoms, 147 k-points): 17 s on 16 vCPUs (Intel Xeon).", "Together these used 5.9 vCPU-minutes."]}}